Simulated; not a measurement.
{"material": "amorphous Zr₉₅La₅ oxide", "family": "amorphous high-κ oxides", "design": {"base": "Zr", "second": "La", "second_percent": 5, "third": null, "third_percent": 0, "fourth": null, "fourth_percent": 0, "nitrogen": 0}, "nominal_atomic_percent": {"La": 1.68, "O": 66.39, "Zr": 31.93}, "method": "One cell of this glass, which learned potentials quenched from the melt and DFT then relaxed. One cell's values scatter about the glass's. Springs kept the hot anions from pairing. So fast a quench leaves more disorder than a real glass has, and the composition may really crystallise or unmix. VASP then calculated the cells in r²SCAN+rVV10 at one k-point, without spin. A cell counts as relaxed if no force is over 0.15 eV/Å. A learned potential proposes how the ions follow a strain or a field, and directions in which it slides are pinned. That can leave one cell's modulus a fifth too high. The moduli are Voigt's averages, an upper bound. Neighbours are counted within 1.32 times the cation's usual distance to its three nearest anions, and their means are over the cations. The mean bond length averages each kind of bond's median. The formation energy is from the elements' crystals and molecules, whose runs had their own cutoff and k-meshes, with no correction. The electrons' responses are plain r²SCAN's. The spectrum is of independent electrons on a finer mesh, with the empty bands raised by HSE06's shift. Tauc's line is fitted where α is 30,000 to 200,000 per cm, and no gap is given where it ends well below the cells' lowest transitions. The index is at 633 nm, from ε∞ in a finite field, with that spectrum's dispersion.", "check_against_measurements": {"summary": "Against measurements on dense films and bulk glasses of oxides and oxynitrides, this method's mean error, and its root-mean-square error in a change, were: density 1% low and 5% (45 cases); Young's modulus 18% low and 21% (29 cases); index 1% high and 3% (34 cases); dielectric constant κ 3% low and 37% (76 cases); Tauc gap 13% low and 23% (31 cases, and 1 with no value). Over amorphous materials of all sorts, they were 1% high and 2% for 50 bond lengths, and 1% high and 13% for 53 coordination numbers. No formation energy or thermal conductivity was compared.", "properties": {"density": {"bar": "met", "least_change_taken_as_resolved": "12%"}, "Young's modulus": {"bar": "missed, with an error in a change of 21% (23% among films), against a bar of 11% and 64% for predicting no change", "least_change_taken_as_resolved": "26%"}, "refractive index": {"bar": "missed, with an error in a change of 4.1% among films, against a bar of 3.5% and 19% for predicting no change", "least_change_taken_as_resolved": "7%"}, "dielectric constant κ": {"bar": "missed, with an error in a change of 37% (45% among films), against a bar of 15% and 90% for predicting no change", "least_change_taken_as_resolved": "57%"}, "Tauc gap": {"bar": "missed, with an error in a change of 23%, against a bar of 9% and 39% for predicting no change", "least_change_taken_as_resolved": "26%"}, "mean bond length": {"bar": "missed, with an error in a change of 2.7% among films, against a bar of 2% and 22% for predicting no change", "least_change_taken_as_resolved": "4%"}, "mean coordination number": {"bar": "missed, with an error in a change of 13% (15% among films), against a bar of 10% and 69% for predicting no change", "least_change_taken_as_resolved": "17%"}}}, "known_limit": "In the comparison with measurements, five of nine films with much La or Zr had a calculated κ of 1.6 to 1.8 times the measured one, though two of LaLuO₃ had a third too little. So a rise in κ that comes from adding either may not be real.", "atoms_in_the_cell": {"La": 2, "O": 67, "Zr": 32}, "density_g_per_cm3": 5.81, "youngs_modulus_gpa": 134.083, "mean_coordination": 6.912, "mean_bond_length_angstrom": 2.169, "formation_energy_ev_per_atom": -3.693, "static_dielectric_constant": 28.392, "refractive_index": 2.234, "tauc_gap_ev": 4.975, "bulk_modulus_gpa": 147.202, "shear_modulus_gpa": 49.727, "electronic_dielectric_constant": 4.818, "hse06_gap_between_levels_at_gamma_ev": 5.04, "failures": [], "structure_from_the_learned_potential": {"cubic_cell_side_angstrom": 10.71, "positions_angstrom": {"La": [[6.66, 9.421, 2.62], [0.586, 8.343, 9.481]], "O": [[0.615, 7.035, 0.652], [6.887, 3.951, 7.155], [5.085, 2.789, 4.743], [2.379, 0.786, 1.099], [9.07, 2.606, 2.813], [7.382, 8.68, 7.375], [3.786, 5.534, 9.792], [5.251, 9.295, 9.27], [5.026, 9.659, 6.524], [3.308, 9.181, 1.891], [0.159, 10.287, 5.748], [9.417, 5.162, 7.868], [6.842, 6.29, 8.753], [2.411, 3.597, 8.842], [8.862, 10.446, 3.824], [9.022, 5.189, 10.405], [10.422, 7.076, 4.366], [1.751, 6.183, 2.699], [4.907, 8.69, 4.044], [6.177, 0.484, 4.391], [8.9, 2.785, 8.497], [3.952, 1.623, 10.033], [4.241, 6.543, 1.527], [4.97, 6.456, 5.104], [2.533, 9.9, 6.265], [6.952, 4.463, 3.837], [8.82, 10.303, 0.163], [7.644, 8.331, 4.659], [5.54, 1.53, 7.12], [4.517, 7.167, 7.802], [1.951, 7.776, 7.579], [5.538, 2.952, 2.031], [2.431, 10.328, 8.977], [9.899, 4.56, 4.671], [6.692, 8.164, 0.285], [8.877, 7.871, 9.541], [5.845, 3.193, 9.446], [4.185, 4.418, 7.01], [2.984, 3.681, 1.265], [1.735, 8.705, 3.788], [9.977, 8.068, 6.747], [1.317, 4.923, 6.64], [0.742, 4.087, 0.361], [0.652, 1.983, 8.984], [3.233, 8.122, 10.068], [7.932, 2.932, 0.217], [7.235, 0.796, 9.314], [7.425, 6.204, 5.907], [7.383, 0.978, 1.97], [3.037, 1.602, 6.907], [2.422, 6.791, 5.215], [8.977, 8.029, 2.139], [6.887, 6.704, 2.617], [0.436, 1.126, 3.321], [1.579, 3.464, 3.979], [8.538, 0.289, 7.124], [10.546, 10.374, 8.593], [10.432, 1.762, 0.602], [4.081, 4.919, 3.528], [0.249, 2.365, 6.503], [8.249, 2.268, 5.269], [1.273, 5.842, 9.196], [6.473, 5.446, 0.315], [0.364, 9.727, 1.738], [9.196, 5.445, 2.213], [3.296, 1.063, 3.855], [5.445, 10.666, 0.822]], "Zr": [[5.682, 5.127, 2.152], [3.625, 9.046, 7.898], [4.186, 2.727, 8.238], [3.671, 10.102, 0.108], [7.315, 9.437, 9.416], [3.566, 7.272, 3.464], [7.491, 1.968, 7.149], [3.456, 3.062, 3.176], [6.14, 1.78, 0.273], [10.268, 2.54, 4.572], [8.398, 6.224, 3.996], [9.564, 3.765, 1.106], [9.482, 1.057, 9.574], [9.525, 0.461, 2.062], [7.507, 4.356, 9.241], [8.222, 6.783, 0.689], [1.222, 0.638, 7.292], [2.849, 5.792, 7.868], [1.129, 8.379, 5.784], [0.29, 3.895, 8.054], [8.907, 9.685, 5.752], [1.932, 2.386, 10.634], [8.497, 6.88, 7.635], [1.083, 5.331, 4.581], [2.176, 5.623, 0.461], [5.722, 4.644, 5.631], [5.119, 7.033, 9.955], [6.973, 2.189, 3.593], [0.258, 7.815, 2.442], [5.979, 8.008, 5.795], [4.468, 0.681, 5.546], [1.997, 10.532, 2.853]]}}, "structure_relaxed_by_dft": {"cubic_cell_side_angstrom": 10.686, "positions_angstrom": {"La": [[6.613, 9.382, 2.595], [0.576, 8.299, 9.492]], "O": [[0.672, 6.98, 0.669], [6.971, 3.953, 7.054], [5.077, 2.747, 4.739], [2.3, 0.717, 1.019], [9.047, 2.601, 2.854], [7.321, 8.712, 7.329], [3.78, 5.536, 9.732], [5.242, 9.291, 9.211], [4.992, 9.648, 6.478], [3.335, 9.159, 1.851], [0.095, 10.364, 5.717], [9.378, 5.211, 7.883], [6.797, 6.31, 8.674], [2.422, 3.565, 8.846], [8.825, 10.474, 3.804], [9.031, 5.229, 10.406], [10.375, 7.019, 4.392], [1.732, 6.091, 2.749], [4.87, 8.621, 4.021], [6.156, 0.429, 4.337], [8.909, 2.832, 8.619], [4.009, 1.718, 10.095], [4.186, 6.454, 1.517], [4.912, 6.421, 5.135], [2.5, 9.912, 6.191], [6.971, 4.403, 3.818], [8.891, 10.213, 0.089], [7.635, 8.357, 4.667], [5.536, 1.474, 7.113], [4.496, 7.177, 7.738], [1.891, 7.804, 7.552], [5.479, 2.925, 2.053], [2.575, 10.465, 8.896], [9.831, 4.478, 4.705], [6.668, 8.169, 0.255], [8.838, 7.854, 9.481], [5.95, 3.11, 9.252], [4.222, 4.408, 7.023], [2.919, 3.665, 1.311], [1.718, 8.627, 3.769], [9.877, 8.151, 6.671], [1.295, 4.876, 6.669], [0.713, 4.06, 0.268], [0.664, 1.963, 8.975], [3.201, 8.146, 9.982], [7.771, 3.135, 0.365], [7.225, 0.84, 9.4], [7.377, 6.206, 5.871], [7.399, 0.981, 1.912], [3.04, 1.688, 6.784], [2.373, 6.747, 5.276], [8.939, 8.069, 2.12], [6.879, 6.652, 2.606], [0.461, 1.103, 3.26], [1.583, 3.416, 4.043], [8.568, 0.273, 7.416], [0.016, 10.306, 8.548], [10.316, 1.772, 0.587], [4.128, 4.893, 3.542], [0.224, 2.395, 6.54], [8.235, 2.022, 5.352], [1.276, 5.815, 9.151], [6.434, 5.489, 0.26], [0.368, 9.629, 1.731], [9.288, 5.502, 2.227], [3.31, 1.028, 3.776], [5.454, 10.639, 0.808]], "Zr": [[5.676, 5.077, 2.11], [3.593, 9.053, 7.846], [4.173, 2.697, 8.207], [3.693, 10.092, 0.074], [7.293, 9.456, 9.349], [3.549, 7.149, 3.516], [7.448, 1.987, 7.297], [3.438, 3.037, 3.207], [6.106, 1.811, 0.283], [10.237, 2.432, 4.595], [8.385, 6.173, 3.997], [9.525, 3.761, 1.126], [9.519, 0.967, 9.469], [9.528, 0.41, 2.015], [7.51, 4.42, 9.236], [8.197, 6.811, 0.687], [1.256, 0.704, 7.241], [2.842, 5.794, 7.791], [1.071, 8.402, 5.761], [0.277, 3.938, 8.167], [8.803, 9.811, 5.762], [1.934, 2.369, 10.604], [8.459, 6.912, 7.565], [1.026, 5.27, 4.636], [2.201, 5.578, 0.464], [5.724, 4.617, 5.598], [5.114, 7.033, 9.873], [7.002, 2.135, 3.593], [0.235, 7.716, 2.456], [5.938, 7.998, 5.763], [4.453, 0.685, 5.496], [2.011, 10.444, 2.801]]}}, "run_times": ["melt and quench on the learned potential PET-MAD-S 1.6 (with VASP's single points, to correct its pressure), 6 runs (99 to 101 atoms): 3,101 to 14,893 s each on 4 vCPUs (AMD EPYC, Intel Xeon).", "r²SCAN+rVV10 relaxation in VASP, 6 runs (99 to 101 atoms): 346 to 1,426 s each on 16 vCPUs (AMD EPYC).", "r²SCAN response to a field in VASP, 4 runs (101 atoms): 1,678 to 3,259 s each on 16 vCPUs (AMD EPYC, Intel Xeon).", "r²SCAN+rVV10 force constants in VASP, 4 runs (101 atoms): 315 to 711 s each on 16 vCPUs (AMD EPYC, Intel Xeon).", "r²SCAN+rVV10 elastic constants in VASP, 6 runs (99 to 101 atoms): 519 to 1,514 s each on 16 vCPUs (AMD EPYC).", "HSE06 levels in VASP, 4 runs (101 atoms): 254 to 460 s each on 16 vCPUs (AMD EPYC, Intel Xeon).", "r²SCAN optical spectrum in VASP, 4 runs (101 atoms): 938 to 1,289 s each on 16 vCPUs (AMD EPYC, Intel Xeon)."]}